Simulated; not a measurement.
{"formula": "BaAsSe3", "space_group": "P2_1/c", "property": "effective masses", "method": {"name": "r²SCAN+rVV10 without spin–orbit coupling or phonons, as the bare bands' conductivity masses, averaged over each edge's carriers at 300 K", "program": "The DFT code and BoltzTraP2 26.3.1", "known_error": "In our tests against HSE06 with spin–orbit coupling, r²SCAN's mean masses were 8% off for the electrons of 12 semiconductors and 13% off for the holes of nine, which were mostly too light."}, "notes": ["A carrier's mass is the harmonic mean over directions.", "The distance to the next band is the least at one k-point, among the states within 0.1 eV of the edge.", "Coordinates of k are in the reciprocal axes of the conventional cell.", "The remaining notes are on the crystal's structure and ground state.", "The gap in r²SCAN+rVV10 is typically 20 to 30% too narrow, by our tests."], "structure": {"cell": {"a": 7.187, "b": 8.158, "c": 12.392, "beta": 124.15}, "sites": [["Ba", "4e", 0.207, 0.1025, 0.2495], ["As", "4e", 0.1257, 0.614, 0.067], ["Se", "4e", 0.1269, 0.1938, 0.9536], ["Se", "4e", 0.2936, 0.7083, 0.965], ["Se", "4e", 0.3602, 0.5047, 0.2722]], "relaxed_in": "r²SCAN+rVV10", "starting_structure": "a calculated one from the Alexandria database"}, "values": {"electron_mass_mₑ": 2.5, "electron_masses_by_direction_mₑ": {"at 4° from the normal to the bc plane": 1.4, "along b": 3.3, "at 4° from c": 5.4}, "electron_density_of_states_mass_mₑ": 5.6, "effective_density_of_conduction_states_at_300_K_per_cm3": 3.3e+20, "conduction_bottom_at": "near k = (0, 0.18, 0)", "distance_to_the_next_conduction_band_eV": 0.0, "hole_mass_mₑ": 1.7, "hole_masses_by_direction_mₑ": {"at 19° from the normal to the ab plane": 1.0, "at 19° from a": 1.9, "along b": 4.1}, "hole_density_of_states_mass_mₑ": 3.6, "effective_density_of_valence_states_at_300_K_per_cm3": 1.7e+20, "valence_top_at": "near k = (0.43, 0, −0.37)", "distance_to_the_next_valence_band_eV": 0.0}, "ground_state": {"method": "r²SCAN+rVV10", "program": "dft", "energy_above_hull_meV_per_atom": 11, "magnetic_order": "none"}, "run_times": {"this_property": ["r²SCAN+rVV10 single point with band energies, 7 runs (20 atoms, 24 k-points): from 10 s (bands at 2 k-points) to 78 s (bands at 320 k-points) on 16 vCPUs (AMD EPYC), summing to 5.2 min.", "BoltzTraP2, band interpolation and Boltzmann transport (20 atoms, 9 bands, 650 irreducible k-points): 18 s on 4 vCPUs (AMD EPYC).", "Together these used 85 vCPU-minutes."]}}